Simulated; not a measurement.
{"formula": "Y2Pt9Bi", "space_group": "P4/mmm", "property": "orbital make-up of the electronic states", "method": {"name": "r²SCAN, with Löwdin's projections of the states", "program": "our DFT code", "known_error": "In our tests on 61 crystals, our DFT code and VASP agreed within 0.05 eV on a centre and 1 point on a share nine times in ten, but another choice of orbitals often changes a share by 10 to 60% of itself, and typically moves a centre by 0.1 eV, or by 0.3 for an early metal's d and 0.7 for a metal's p."}, "notes": ["Our DFT code projects the states on free atoms' orbitals, made orthogonal by Löwdin's method, and our own script averages over energy, so counts and shares are approximate.", "A shell's centre is the mean energy of the middle 80% of its filled states, over all its element's atoms, and its marks are the means around their 10% and 90% points. Its count includes its share of the bonds, so a formally empty shell has one too.", "Energies are from the Fermi level, and states are counted down to −12 eV, or −17 for Y 4d, Bi 6s and Bi 6p. A shell may have gaps between its marks, so its centre is a mean and needn't be a level. Weight in a distant band can pull a mark far out, and the centre too.", "Densities of states are of both spins, and are converged to about 5%, except beside narrow peaks and in dips. Those at the Fermi level are averaged over about 0.1 eV, so beside a steep edge they take in its tail.", "The rest of the states lies in shells that aren't named, such as most elements' outer s, or in no orbital, as between the atoms. Most metals' empty p shells aren't projected on, so their neighbours' counts and shares take in part of that weight.", "The d shell of Y is wide enough to take in part of the neighbours' states, so its weight in the filled states and at the Fermi level can be too high.", "These states are calculated without spin–orbit coupling, which would split Bi 6p and Pt 5d."], "structure": {"cell": {"a": 4.096, "c": 12.385}, "sites": [["Y", "2g", 0, 0, 0.3368], ["Pt", "1c", 0.5, 0.5, 0], ["Pt", "2e", 0, 0.5, 0.5], ["Pt", "2h", 0.5, 0.5, 0.3322], ["Pt", "4i", 0, 0.5, 0.1688], ["Bi", "1a", 0, 0, 0]], "relaxed_in": "r²SCAN", "starting_structure": "a calculated one from the Alexandria database"}, "values": {"filled_shells": {"Y 4d": {"electrons_per_atom": 2.2, "centre_eV": -3.53, "lower_mark_eV": -5.7, "upper_mark_eV": -1.1}, "Pt 5d": {"electrons_per_atom": 9.0, "centre_eV": -3.13, "lower_mark_eV": -5.2, "upper_mark_eV": -1.1}, "Bi 6s": {"electrons_per_atom": 1.8, "centre_eV": -11.52, "lower_mark_eV": -13.2, "upper_mark_eV": -2.5}, "Bi 6p": {"electrons_per_atom": 2.9, "centre_eV": -5.51, "lower_mark_eV": -7.5, "upper_mark_eV": -1.8}}, "states_at_the_fermi_level_per_eV_per_atom": 0.45, "mean_states_per_eV_per_atom_in_ranges_from_the_fermi_level": {"−1.5 to 0 eV": 0.74, "−0.3 to 0 eV": 0.62, "0 to 0.3 eV": 0.37, "0 to 1.5 eV": 0.36}, "shares_at_the_fermi_level_percent": {"Pt 5d": 82, "Y 4d": 4, "Bi 6p": 3, "the rest": 11}, "states_at_the_fermi_level_per_eV_per_atom_of_its_element": {"Y 4d": 0.12, "Pt 5d": 0.49, "Bi 6s": 0.013, "Bi 6p": 0.17}}, "ground_state": {"method": "r²SCAN", "program": "our DFT code", "energy_above_hull_meV_per_atom": 54, "magnetic_order": "none"}, "notes_on_the_results": {"notes": ["Within 1.5 eV of the Fermi level the density of states, per eV and atom and averaged over about 0.1 eV, is highest (1.07) at the lower end of that range. Within 1.5 eV of the Fermi level it is lowest (0.18) at +0.50 eV."]}, "run_times": {"this_property": ["Our DFT code, r²SCAN single point with density of states (12 atoms, 243 k-points, 1,536-point k-mesh for the density of states): 24 s on 16 vCPUs (AMD EPYC)."]}}